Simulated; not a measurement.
{"formula": "CaAgInF6", "space_group": "P4_2nm", "property": "Seebeck coefficient against doping and temperature", "of": {"carriers": "electrons"}, "method": {"name": "Boltzmann equation at a constant relaxation time, on HSE06's bands with spin–orbit coupling, as our own script fitted them to its levels and r²SCAN's", "program": "The DFT code and BoltzTraP2 26.3.1", "known_error": "In our only tests with gaps over 1 eV in r²SCAN, on three oxides and TiCoSb, whose gaps reach 2.2 eV, it fell short of all 14 measured coefficients, typically by a third. Our checks add no k-points between the lines that a note describes, so a value can occasionally be off by several times what they show, above all where many bands cross near an edge, as in a supercell."}, "notes": ["Each mass is that of one parabolic band with as many electrons and the same conductivity or Seebeck coefficient.", "The values without an axis are for grains of all orientations side by side.", "While one sign of carrier conducts, the coefficient depends on how the relaxation time changes with energy, and not on its length. The second set of values has scattering in proportion to the density of states, which in doped crystals missed measurements by more, nearly always falling short, and sometimes had the wrong sign.", "The highest power factor is sought among the dopings of 10¹⁷ to 10²¹ per cm³ that give the coefficient the carriers' own sign, and leave the Fermi level within 0.5 eV of the gap.", "Doping only moves the Fermi level in the static crystal's bands, which is crude at 10²¹ per cm³. Phonon drag and polarons are left out, and whether the crystal can be so doped or so heated isn't calculated.", "The remaining notes are on the crystal's structure and ground state.", "r²SCAN puts Cu's and Ag's filled d levels too high, so such a compound's gap is typically 1 to 2 eV too narrow, and can close."], "caution": "Some of these results are doubtful; see the notes after them.", "structure": {"cell": {"a": 5.205, "c": 10.516}, "sites": [["Ag", "2a", 0, 0, 0], ["Ca", "2a", 0, 0, 0.3303], ["In", "2a", 0, 0, 0.6659], ["F", "4c", 0.1777, 0.1777, 0.51], ["F", "4c", 0.1974, 0.1974, 0.8078], ["F", "4c", 0.2182, 0.2182, 0.179]], "relaxed_in": "r²SCAN", "starting_structure": "a calculated one from the Alexandria database"}, "values": {"net_doping_per_cm3": [1e+18, 1e+19, 1e+20, 1e+21], "seebeck_coefficient_microvolt_per_K": {"300 K": [-418, -226, -75, null], "600 K": [-508, -312, -134, null], "900 K": [-561, -364, -178, null]}, "seebeck_coefficient_with_scattering_by_density_of_states_microvolt_per_K": {"300 K": [-374, -186, -51, null], "600 K": [-462, -267, -99, null], "900 K": [-514, -317, -137, null]}, "seebeck_coefficient_by_axis_microvolt_per_K": {"a": {"300 K": [-418, -226, -75, null], "600 K": [-508, -312, -134, null], "900 K": [-561, -364, -177, null]}, "c": {"300 K": [-418, -226, -75, null], "600 K": [-508, -312, -134, null], "900 K": [-561, -364, -178, null]}}, "conductivity_over_relaxation_time_1e18_per_ohm_m_s": {"300 K": [0.05, 0.5, 4.9, null], "600 K": [0.049, 0.49, 4.8, null], "900 K": [0.049, 0.48, 4.8, null]}, "conductivity_over_relaxation_time_by_axis_1e18_per_ohm_m_s": {"a": {"300 K": [0.049, 0.49, 4.8, null], "600 K": [0.049, 0.48, 4.8, null], "900 K": [0.048, 0.48, 4.7, null]}, "c": {"300 K": [0.052, 0.52, 5.1, null], "600 K": [0.051, 0.51, 5.0, null], "900 K": [0.05, 0.5, 4.9, null]}}, "fermi_level_above_the_conduction_band_bottom_eV": {"300 K": [-0.06, 0.01, 0.14, null], "600 K": [-0.17, -0.05, 0.12, null], "900 K": [-0.31, -0.13, 0.09, null]}, "conductivity_mass_in_electron_masses": {"300 K": [0.56, 0.56, 0.58, null], "600 K": [0.57, 0.57, 0.58, null], "900 K": [0.58, 0.58, 0.59, null]}, "seebeck_mass_in_electron_masses": {"300 K": [0.56, 0.56, 0.56, null], "600 K": [0.56, 0.56, 0.56, null], "900 K": [0.56, 0.56, 0.57, null]}, "highest_power_factor_over_relaxation_time_1e10_W_per_m_K2_s": {"300 K": 3.1, "600 K": 8.7, "900 K": 16}, "doping_at_that_power_factor_per_cm3": {"300 K": 4e+19, "600 K": 1e+20, "900 K": 2e+20}, "seebeck_coefficient_at_that_power_factor_microvolt_per_K": {"300 K": -133, "600 K": -129, "900 K": -132}, "gap_of_these_bands_eV": 3.95}, "ground_state": {"method": "r²SCAN", "program": "dft", "energy_above_hull_meV_per_atom": 37, "magnetic_order": "none"}, "notes_on_the_results": {"notes": ["The bands are r²SCAN's, corrected by a fit to HSE06's own levels at 36 k-points. Near the edges the fit misses a point that is left out of it by about 1 meV, on average.", "The bands have a gap of 3.95 eV, against a gap of 2.44 eV in r²SCAN with spin–orbit coupling.", "Within 0.3 eV of their bottom, the conduction bands have minima at Γ (one valley).", "The sums count the calculated bands' states within 1.2 eV of the band edges, with BoltzTraP2's limit on the Fermi function's argument (fd._FD_XMAX) set to 60. For the second set, our script finds the mean squared velocity at each energy in bins of 0.005 meV, on up to eight randomly shifted k-meshes.", "BoltzTraP2 interpolated the bands from 441 k-points that symmetry leaves distinct, and misses further points near the edges by about 1 meV. The crystal's lattice planes lie up to 10.5 Å apart, so each k-point near a band edge was put on a line of 16 across the zone, at right angles to those planes. As a check, the sums were repeated with lines of half as many, and with a Fourier series that is smoother from one line to the next, each time with other random shifts. That changes the given tables of Seebeck coefficients and conductivities by 2% or less, with a coefficient's size taken as at least 86 μV/K and at most 500.", "A null Seebeck coefficient at one doping is where the Fermi level would lie over 0.5 eV beyond the gap, which wasn't calculated."]}, "run_times": {"this_property": ["r²SCAN+SOC single point with band energies, 6 runs (18 atoms, 36 k-points): from 16 s (bands at 11 k-points) to 69 s (bands at 53 k-points) on 16 vCPUs, summing to 4.0 min.", "Gaussian-process model of a hybrid's correction to the bands, 3 runs: 1 to 2 s each on 4 vCPUs (AMD EPYC), summing to 4 s.", "HSE06+SOC single point with band energies, 3 runs (18 atoms, 16 k-points, light settings): from 2.6 min to 3.2 min (both of those: bands at 9 k-points) on 32 vCPUs (Intel Xeon), summing to 8.5 min.", "r²SCAN+SOC single point with band energies, 4 runs (18 atoms, 36 k-points): from 81 s to 3.0 min (both of those: bands at 82 k-points) on 16 vCPUs (Intel Xeon), summing to 7.5 min.", "BoltzTraP2, band interpolation and Boltzmann transport, 3 runs (18 atoms, 20 bands): from 24 s (441 irreducible k-points) to 27 s (241 irreducible k-points) on 4 vCPUs (Intel Xeon), summing to 76 s.", "BoltzTraP2, band interpolation and search for valleys (18 atoms, 20 bands, 118 irreducible k-points): 2 s on 4 vCPUs (Intel Xeon).", "Together these used 7.7 vCPU-hours."]}}